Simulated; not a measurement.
{"formula": "Y2MnNpO8", "space_group": "C2/m", "property": "effective masses", "method": {"name": "r²SCAN without spin–orbit coupling or phonons, as the bare bands' conductivity masses, averaged over each edge's carriers at 300 K", "program": "The DFT code and BoltzTraP2 26.3.1"}, "notes": ["A carrier's mass is the harmonic mean over directions.", "The distance to the next band is the least at one k-point, among the states within 0.1 eV of the edge.", "The moments are held in their order, which a real crystal may have lost at 300 K. Another order, even of nearly the same energy, can halve or double a heavy mass.", "Values are capped at 50 mₑ. A heavier mass is only rough, and the interpolation's noise can make it far too light.", "In reality an actinide's 5f bands are much changed by spin–orbit coupling and by correlation, which are left out, so the figures for any edge that is made of them are only a rough guide.", "The remaining notes are on the crystal's structure and ground state.", "r²SCAN can choose the wrong magnetic order, or give one to a crystal that really has none."], "caution": "Some of these results are doubtful; see the notes after them.", "structure": {"cell": {"a": 7.228, "b": 6.698, "c": 6.905, "beta": 95.85}, "sites": [["Y", "4i", 0.4646, 0, 0.2319], ["Mn", "2a", 0, 0, 0], ["Np", "2c", 0, 0, 0.5], ["O", "4g", 0, 0.2829, 0], ["O", "4h", 0, 0.2953, 0.5], ["O", "4i", 0.1572, 0, 0.2422], ["O", "4i", 0.2044, 0, 0.6929]], "relaxed_in": "r²SCAN", "starting_structure": "a calculated one from the Alexandria database"}, "values": {"electron_mass_mₑ": "over 50", "electron_masses_by_direction_mₑ": {"along a": "over 50", "along b": "over 50", "normal to the ab plane": "over 50"}, "electron_density_of_states_mass_mₑ": 29, "effective_density_of_conduction_states_at_300_K_per_cm3": 3.9e+21, "distance_to_the_next_conduction_band_of_its_spin_eV": 0.03, "hole_mass_mₑ": 5.4, "hole_masses_by_direction_mₑ": {"along b": 2.0, "along c": 22, "normal to the bc plane": "over 50"}, "hole_density_of_states_mass_mₑ": 8.4, "effective_density_of_valence_states_at_300_K_per_cm3": 6.1e+20, "distance_to_the_next_valence_band_of_its_spin_eV": 0.17}, "ground_state": {"method": "r²SCAN", "program": "dft", "energy_above_hull_meV_per_atom": 165, "magnetic_order": "antiferromagnetic"}, "notes_on_the_results": {"notes": ["Electrons: 75 mₑ along a, 230 along b and 1900 normal to the ab plane, with a harmonic mean of 170. Their density-of-states mass, with all bands and valleys, is 28.8 mₑ. At the edge's own wavevector, the next band of its spin lies 0.07 eV higher. Among the states within 0.1 eV of the edge, that vertical distance falls to about 0.03 eV.", "Holes: 1.98 mₑ along b, 22.0 along c and 370 normal to the bc plane, with a harmonic mean of 5.42. Their density-of-states mass, with all bands and valleys, is 8.39 mₑ. At the edge's own wavevector, the next band of its spin lies 0.23 eV lower. Among the states within 0.1 eV of the edge, that vertical distance falls to about 0.17 eV.", "The gap of these bands, 0.67 eV, is well under HSE06's, 2.41, but HSE06 can overstate the gaps of such compounds, so either may be the nearer.", "The magnetic cell is twice as large as the crystal's primitive cell. That folds the bands, so the next band can be the same one, brought from another wavevector.", "The remaining notes are on the crystal's structure and ground state.", "Without a U, the gap in r²SCAN of a compound with moments on an open d shell can be several times too narrow."], "on_the_method": {"known_error": "We have no test on magnets or on bands as narrow as its electrons' and holes', whose masses depend strongly on the functional, and whose real carriers often hop as small polarons."}}, "run_times": {"this_property": ["r²SCAN single point with band energies, 6 runs (24 atoms, 128 k-points, spin-polarised): from 44 s (bands at 1 k-point) to 3.2 min (bands at 320 k-points) on 16 vCPUs (Intel Xeon), summing to 13 min.", "BoltzTraP2, band interpolation and Boltzmann transport (24 atoms, 14 bands, 402 irreducible k-points): 6 s on 4 vCPUs (AMD EPYC).", "Together these used 3.4 vCPU-hours."]}}